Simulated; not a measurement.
{"formula": "ErIrSi", "space_group": "Pnma", "property": "Mössbauer parameters", "of": {"nucleus": "193Ir"}, "method": {"name": "r²SCAN", "program": "our DFT code", "known_error": "These runs use's own PAW data, which differ from the ground state's."}, "notes": ["Spin–orbit coupling is left out, which can move the gradients at and beside Ir. In our tests it moved some heavy elements' by next to nothing, and Bi's in Bi₂Se₃ by over half.", "Where the asymmetry is near 1, the signs and Vzz's axis say little.", "The remaining notes are on the crystal's structure and ground state.", "Er is calculated as trivalent, with its 4f electrons held in the core, so their moment and levels are left out. Its PAW file is pslibrary's, regenerated with an added f projector that was set by agreement with VASP.", "The ground state's values with spin–orbit coupling are our DFT code's without it, plus the changes that VASP finds in r²SCAN, since our DFT code can't add it with our PAW files that hold 4f electrons in the core."], "values": {"sites": {"Ir": {"isomer_shift_mm_per_s": 0.4, "quadrupole_splitting_mm_per_s": -2.6, "Vzz_1e21_V_per_m2": -14.9, "asymmetry": 0.91, "Vzz_axis": "at 69° to its shortest bond (to Si)"}}}, "structure": {"cell": {"a": 6.773, "b": 4.192, "c": 7.372}, "sites": [["Er", "4c", 0.0017, 0.25, 0.188], ["Ir", "4c", 0.1569, 0.25, 0.566], ["Si", "4c", 0.2976, 0.25, 0.8891]], "relaxed_in": "r²SCAN", "starting_structure": "a measured one from the Crystallography Open Database"}, "ground_state": {"method": "r²SCAN", "program": "our DFT code", "energy_above_hull_meV_per_atom": 0, "magnetic_order_without_4f_moments": "none"}, "notes_on_the_results": {"notes": ["The parameters are for atoms at rest. Velocities are for the γ ray of 73 keV. The splitting has the sign of eQVzz, for the ground level's tabulated quadrupole moment Q of +751 mb (Stone, IAEA, INDC(NDS)-0833, 2021).", "By Löwdin's projections in our DFT code, Ir's d orbitals hold 8.05 electrons, and dxy + dx²−y² − (dxz + dyz)/2 − dz² is −0.04, with z along the axis of Vzz. These counts move charge from anions to cations, so they compare only between sites with like neighbours, and to about 0.03 electron. A positive imbalance makes Vzz more positive, but uneven p orbitals, which aren't counted, often outweigh it.", "The isomer shift is against Ir metal, from the density at the nucleus by a straight line that is fitted to the measured shifts of 7 sites. So few sites make the known error itself unsure, and five of them are complex ions, which we calculated in salts of our own choice. Any hyperfine field from the 4f moments of Er is left out."]}, "run_times": {"this_property": ["Our DFT code, r²SCAN single point with electric field gradients (12 atoms, 924 k-points): 58 s on 4 vCPUs (Intel Xeon).", "Our DFT code, r²SCAN single point with electric field gradients on a coarser k-mesh as a check (12 atoms, 450 k-points): 47 s on 4 vCPUs (Intel Xeon).", "Our DFT code, r²SCAN single point (12 atoms, 450 k-points): 14 s on 16 vCPUs (AMD EPYC).", "Together these used 11 vCPU-minutes."]}}